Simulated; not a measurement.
{"formula": "Fe2In2O7", "space_group": "Fd-3m", "property": "magnetocrystalline anisotropy and orbital moments", "method": {"name": "r²SCAN with spin–orbit coupling, by second variation with a local stand-in for r²SCAN's exchange–correlation kernel in the spins' response", "program": "dft", "known_error": "On 20 ferromagnetic metals in our tests, given their measured structures and orders, it had the measured easy direction for 15 and the anisotropy constant within a factor of two for 10, but another order can reverse its sign."}, "notes": ["These values belong to the calculated collinear order, which may well not be the real one, and another order would have others.", "The finest k-mesh has 216 points, with 135 empty bands and a smearing of 0.1 eV.", "By its cubic symmetry the crystal has no anisotropy of second order.", "An element's sites are numbered as they come in the structure.", "The remaining notes are on the crystal's structure and ground state.", "r²SCAN+U can choose the wrong magnetic order, or give one to a crystal that really has none."], "caution": "The crystal's structure or ground state is in some doubt; see the notes after the results.", "structure": {"origin_choice": 2, "cell": {"a": 9.836}, "sites": [["Fe", "16c", 0, 0, 0], ["In", "16d", 0.5, 0.5, 0.5], ["O", "8b", 0.375, 0.375, 0.375], ["O", "48f", 0.3338, 0.125, 0.125]], "relaxed_in": "r²SCAN+U (U = 2.5 eV on Fe)", "starting_structure": "a guess, made by putting other elements into another crystal's structure, and relaxing or resizing it with learned potentials"}, "values": {"anisotropy_constant_MJ_per_m3": null}, "ground_state": {"method": "r²SCAN+U", "program": "dft", "energy_above_hull_meV_per_atom": 113, "magnetic_order": "ferromagnetic", "kind_of_order_is_decided_in_this_method": false}, "notes_on_the_results": {"notes": ["None of the figures below is given as a value, since it is an oxide or a halide that comes out as a metal, which is often false and then spoils the anisotropy.", "Spin–orbit coupling is added to the collinear state by second variation. In r²SCAN the spin moments within atomic spheres are Fe 3.34, O1 0.07, O2 0.08 μB. This calculation leaves out the U, so its moments and gap differ from the ground state's. The net spin moment gives μ₀M = 0.78 T.", "Orbital moments within atomic spheres, in second variation, with the spins along a, and positive where parallel to the atom's spin: Fe 0.008 μB.", "The remaining notes are on the crystal's structure and ground state.", "The magnetic order is undecided, since the lowest states are too close to rank with confidence.", "The Fe ions lie on a symmetry axis and, by a rough count from the net moment, may have their d level partly filled, and no run started from a Jahn–Teller distortion that alternates from ion to ion. So r²SCAN+U could have missed a gap that needs such a distortion, or an order of the orbitals or charges.", "The crystal comes out as a metal with its U, which suits insulators: a U favours moments, and an order of charges or orbitals that would open a gap can be missed."]}, "run_times": {"this_property": ["r²SCAN single point with force-theorem magnetic anisotropy (22 atoms, 6×6×6 k-mesh, spin-polarised): 32 s on 16 vCPUs (AMD EPYC)."]}}